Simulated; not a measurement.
{"formula": "Sc5Ga2Bi", "space_group": "I4/mcm", "property": "electric field gradients and quadrupole couplings", "method": {"name": "r²SCAN", "program": "dft", "known_error": "In our tests on 74 crystals, none a known magnet or with a U, 83 quadrupole couplings lay typically 10% from the measured ones, but small ones can be far off, and in four salts with nearly degenerate d orbitals Fe's Mössbauer splittings were mostly 1.6 to 3 times too large."}, "notes": ["The gradients are for atoms at rest. Vzz is the tensor's principal value of largest size. A coupling is the size of eQVzz/h, for the isotope's tabulated quadrupole moment Q (Stone, IAEA, INDC(NDS)-0833, 2021, and for Bi arXiv:2503.19488). A site's number counts its element's sites in the structure's order. The gradients are calculated with harder PAW data than usual, which can change the gradients at elements other than Bi by about a tenth.", "Spin–orbit coupling is left out, which can move the gradients at and beside Bi. In our tests it moved some heavy elements' by next to nothing, and Bi's in Bi₂Se₃ by over half.", "The gradients are those of the magnetic state, whose order, uneven filling of the orbitals or slight distortion can give a site a gradient or an asymmetry that the structure's symmetry forbids. Where it makes a site's atoms differ, the largest is given. An NQR line leaves out the hyperfine field of that order, which would split it."], "caution": "Some of these results are doubtful; see the notes after them.", "structure": {"cell": {"a": 7.384, "c": 12.904}, "sites": [["Sc", "4c", 0, 0, 0], ["Sc", "16l", 0.1589, 0.6589, 0.1425], ["Ga", "8h", 0.3662, 0.8662, 0], ["Bi", "4a", 0, 0, 0.25]], "relaxed_in": "r²SCAN", "starting_structure": "a calculated one from the Alexandria database"}, "values": {"sites": {"Sc1": {"Vzz_1e21_V_per_m2": 6.79, "asymmetry": 0.0, "isotope": "45Sc", "quadrupole_coupling_size_MHz": 36.1, "highest_NQR_line_MHz": 7.74}, "Sc2": {"Vzz_1e21_V_per_m2": 1.53, "asymmetry": 0.27, "isotope": "45Sc", "quadrupole_coupling_size_MHz": 8.15, "highest_NQR_line_MHz": 1.73}, "Ga": {"Vzz_1e21_V_per_m2": 5.37, "asymmetry": 0.54, "isotope": "69Ga", "quadrupole_coupling_size_MHz": 22.2, "highest_NQR_line_MHz": 11.6}, "Bi": {"Vzz_1e21_V_per_m2": 5.76, "asymmetry": 0.0, "Vzz_axis": "along c (towards a neighbouring Sc)", "isotope": "209Bi", "quadrupole_coupling_size_MHz": 58.7, "highest_NQR_line_MHz": 9.79}}}, "ground_state": {"method": "r²SCAN", "program": "dft", "energy_above_hull_meV_per_atom": 2, "magnetic_order": "ferromagnetic"}, "notes_on_the_results": {"notes": ["By Löwdin's projections, Bi's p orbital along the axis of Vzz holds 1.33 electrons, and the two across it 1.35 each on average. These counts move charge from anions to cations, so they compare only between sites with like neighbours, and to about 0.03 electron. In our tests an imbalance of under 0.2 electron followed the gradient poorly.", "At Sc1, Sc2 and Ga, a coarser mesh of k-points may change the gradient by up to a quarter, or by 0.04 × 10²¹ V/m² where it is small.", "The remaining notes are on the crystal's structure and ground state.", "DFT often gives a metal weak moments that the real one lacks, so this one's may not be real."]}, "run_times": {"this_property": ["r²SCAN single point with electric field gradients, 2 runs (16 atoms, spin-polarised, 800 eV cutoff): 83 s (245 k-points) and 2.8 min (600 k-points) on 16 vCPUs (AMD EPYC).", "r²SCAN single point (16 atoms, 256 k-points, spin-polarised): 50 s on 16 vCPUs (AMD EPYC).", "Together these used 79 vCPU-minutes."]}}